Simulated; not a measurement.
{"formula": "Ti5B6", "space_group": "Cmmm", "property": "orbital make-up of the electronic states", "method": {"name": "r²SCAN, with Löwdin's projections of the states", "program": "our DFT code", "known_error": "In our tests on 61 crystals, our DFT code and VASP agreed within 0.05 eV on a centre and 1 point on a share nine times in ten, but another choice of orbitals often changes a share by 10 to 60% of itself, and typically moves a centre by 0.1 eV, or by 0.3 for an early metal's d and 0.7 for a metal's p."}, "notes": ["Our DFT code projects the states on free atoms' orbitals, made orthogonal by Löwdin's method, and our own script averages over energy, so counts and shares are approximate.", "A shell's centre is the mean energy of the middle 80% of its filled states, over all its element's atoms, and its marks are the means around their 10% and 90% points. Its count includes its share of the bonds, so a formally empty shell has one too.", "Energies are from the Fermi level, and states are counted down to −17 eV. A shell may have gaps between its marks, so its centre is a mean and needn't be a level. Weight in a distant band can pull a mark far out, and the centre too.", "Densities of states are of both spins, and are converged to about 5%, except beside narrow peaks and in dips. Those at the Fermi level are averaged over about 0.1 eV, so beside a steep edge they take in its tail.", "The rest of the states lies in shells that aren't named, such as most elements' outer s, or in no orbital, as between the atoms. Most metals' empty p shells aren't projected on, so their neighbours' counts and shares take in part of that weight."], "structure": {"cell": {"a": 3.037, "b": 22.204, "c": 3.265}, "sites": [["Ti", "2a", 0, 0, 0], ["Ti", "4i", 0, 0.3857, 0], ["Ti", "4j", 0, 0.1948, 0.5], ["B", "4i", 0, 0.2722, 0], ["B", "4j", 0, 0.0816, 0.5], ["B", "4j", 0, 0.4603, 0.5]], "relaxed_in": "r²SCAN", "starting_structure": "a calculated one, made by putting other elements into a structure from the Materials Project or the Crystallography Open Database and relaxing it with the learned potential PET-OMat"}, "values": {"filled_shells": {"Ti 3d": {"electrons_per_atom": 2.8, "centre_eV": -1.94, "lower_mark_eV": -5.9, "upper_mark_eV": -0.3}, "B 2p": {"electrons_per_atom": 2.6, "centre_eV": -3.82, "lower_mark_eV": -8.3, "upper_mark_eV": -1.5}}, "states_at_the_fermi_level_per_eV_per_atom": 0.36, "mean_states_per_eV_per_atom_in_ranges_from_the_fermi_level": {"−1.5 to 0 eV": 0.49, "−0.3 to 0 eV": 0.44, "0 to 0.3 eV": 0.37, "0 to 1.5 eV": 0.3}, "shares_at_the_fermi_level_percent": {"Ti 3d": 87, "B 2p": 10, "the rest": 4}, "states_at_the_fermi_level_per_eV_per_atom_of_its_element": {"Ti 3d": 0.68, "B 2p": 0.062}}, "ground_state": {"method": "r²SCAN", "program": "our DFT code", "energy_above_hull_meV_per_atom": 3, "magnetic_order": "none"}, "notes_on_the_results": {"notes": ["Within 1.5 eV of the Fermi level the density of states, per eV and atom and averaged over about 0.1 eV, is highest (0.76) at −0.40 eV. It stays above half of that from −0.88 to −0.08 eV. Within 1.5 eV of the Fermi level it is lowest (0.19) at +1.00 eV."]}, "run_times": {"this_property": ["Our DFT code, r²SCAN single point with density of states (11 atoms, 1,584 k-points, 9,680-point k-mesh for the density of states): 42 s on 16 vCPUs (AMD EPYC)."]}}